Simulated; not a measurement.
{"formula": "ZrNb3Fe8", "space_group": "R3m", "property": "magnetocrystalline anisotropy and orbital moments", "method": {"name": "r²SCAN with spin–orbit coupling, in the projected form, by second variation, summed by tetrahedra, without the spins' canting", "program": "dft", "known_error": "On 20 ferromagnetic metals in our tests, given their measured structures and orders, it had the measured easy direction for 16 and the anisotropy constant within a factor of two for 10, but another order can reverse its sign. r²SCAN has no unique form for spins that can tilt. On 60 random magnets with small cells, in the DFT code but with smearing, older PAW data and coarser k-meshes, the spin–orbit part in its multicollinear form, which we trust less, differed from the projected form's by a median of 21%, and had the other sign for 6."}, "notes": ["The anisotropy field is 2K/M, the magnetic hardness is √(K/μ₀M²), and the bound on the energy product is for a coercivity as large as that field.", "The anisotropy is for 0 K, and includes the dipolar energy. We haven't tested the orbital moments against measurements.", "An element's sites are numbered as they come in the structure.", "The remaining notes are on the crystal's structure and ground state.", "r²SCAN puts the magnetic metals Cr, Fe and Co too low in energy beside many of their compounds, so one that has been made can seem unstable, most of all where that element is among its competing phases.", "A non-collinear magnetic order, of which none was calculated, may be lower.", "r²SCAN can give a metal moments that are too large, or that the real one lacks, and can choose the wrong order."], "values": {"anisotropy_constant_MJ_per_m3": 0.17, "anisotropy_energy_meV_per_magnetic_atom": 0.022, "easy_axis": "c", "direction_is_clear_of_the_k_point_error": true, "anisotropy_field_T": 0.36, "magnetic_hardness_parameter": 0.39, "bound_on_the_energy_product_kJ_per_m3": 229, "spin_magnetisation_T": 1.16, "orbital_moments_μB": {"spins along c": {"Zr": -0.015, "Nb1": 0.011, "Nb2": 0.012, "Nb3": -0.011, "Fe1": 0.045, "Fe2": 0.046, "Fe3": 0.042, "Fe4": 0.042}, "spins along a": {"Zr": -0.015, "Nb1": 0.0, "Nb2": 0.01, "Nb3": 0.0, "Fe1": 0.043, "Fe2": 0.04, "Fe3": 0.044, "Fe4": 0.043}}}, "structure": {"cell": {"a": 4.912, "c": 24.093}, "sites": [["Zr", "3a", 0, 0, 0], ["Nb", "3a", 0, 0, 0.1275], ["Nb", "3a", 0, 0, 0.4989], ["Nb", "3a", 0, 0, 0.6206], ["Fe", "3a", 0, 0, 0.3117], ["Fe", "3a", 0, 0, 0.8122], ["Fe", "9b", 0.1667, 0.8333, 0.3959], ["Fe", "9b", 0.1667, 0.8333, 0.895]], "relaxed_in": "r²SCAN", "starting_structure": "a calculated one from the Alexandria database"}, "ground_state": {"method": "r²SCAN", "program": "dft", "energy_above_hull_meV_per_atom": 19, "magnetic_order": "ferrimagnetic"}, "notes_on_the_results": {"notes": ["Spin–orbit coupling is added to the collinear state by second variation. In r²SCAN the spin moments within atomic spheres are Zr −0.55, Nb1 −0.28, Nb2 −0.05, Nb3 −0.57, Fe1 2.48, Fe2 2.56, Fe3 2.52, Fe4 2.49 μB. The magnetic atoms are taken to be those of Fe1, Fe2, Fe3 and Fe4.", "The easy axis is c. Spins at right angles to it, along a, cost 0.0217 meV per magnetic atom more, so K = 0.166 MJ/m³, to within about 0.059 from the k-points and how they are summed.", "In meV per magnetic atom, the energy along a less that along c is made of +0.0063 from spin–orbit coupling in second variation with smearing, +0.0155 from removing the smearing and −0.0001 from the dipolar fields between the atoms (without a sample's shape). Half the change in each element's spin–orbit energy is Zr +0.0024, Nb −0.0029, Fe +0.0066. That splits what two elements cause together equally between them, and would add up to the first part if second order were exact. The shares leave out what removing the smearing adds, so they are at best a rough guide to which element causes the anisotropy.", "Orbital moments are means over a site's atoms, projected on orthogonalised (Löwdin) atomic orbitals, in second variation, and positive where parallel to the atom's spin.", "The dipolar part is summed over the spin density of the run without spin–orbit coupling. It leaves out each atom's field on itself, taking an atom to be all the points that lie nearest to it. With touching spheres as the atoms, it would be +0.0000 meV per magnetic atom, in place of −0.0001.", "In its projected form, r²SCAN sees the spin density only along the direction that is being tested, so a tilt of the spins away from that direction has no exchange field. Symmetry lets the spins cant when they lie along some of these directions. The projected form leaves out the energy of that canting, which can exceed the whole anisotropy, and reverse its sign.", "The finest k-mesh has 6,912 points. The directions' energies are summed on it by tetrahedra, which have no smearing but converge more slowly with the k-mesh. The density, the spin and orbital moments and the elements' shares have a Gaussian smearing of 0.1 eV. The PAW data and the cutoff, of 561 eV, are the defaults of the DFT code."]}, "run_times": {"this_property": ["r²SCAN single point (12 atoms, 256 k-points, spin-polarised): 26 s on 8 vCPUs (Intel Xeon).", "NumPy and SciPy, dipolar sum over the spin density: 4 s on 8 vCPUs (Intel Xeon).", "r²SCAN single point with force-theorem magnetic anisotropy, continued from the converged state, 2 runs (12 atoms, 256 k-points, spin-polarised): 4.4 min (2,048-point k-mesh for the non-self-consistent bands) and 15 min (6,912-point k-mesh for the non-self-consistent bands) on 8 vCPUs (Intel Xeon).", "Together these used 2.6 vCPU-hours."]}}